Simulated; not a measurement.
{"formula": "Y5Sc3S8", "space_group": "R-3m", "property": "relaxed structure and formation energy", "method": {"name": "r²SCAN", "program": "dft", "known_error": "On compounds other than oxides and halides in our tests, it missed measured formation enthalpies by 0.06 eV per atom and volumes by 1.6% on average. Its competing phases and elements may have used any of our builds. Put on one zero, their energies agreed within 0.13 meV per atom in nine of ten, but about one magnetic run in fifty ended in another state."}, "notes": ["A learned potential took the relaxation's first steps, and DFT finished it. No distortion of lower symmetry was looked for, except any that an order of spins or orbitals brings, so the crystal may be unstable against one.", "The hull is built from a list of measured and predicted phases of these elements, in the same method. Most of those were relaxed by a learned potential and then loosely by DFT, which in a few left the potential's cell as it was.", "In our tests the cohesive energies of 22 transition metals missed by 0.4 eV per atom on average, and a compound carries its elements' errors in proportion.", "The states at the Fermi level are averaged over about 0.1 eV.", "A label such as Y1 counts that element's sites, in the structure's order.", "The formation energy is relative to hcp Y (ferromagnetic in r²SCAN, unlike the real metal; the moments lower that metal by about 40 meV per Y atom), hcp Sc (ferromagnetic in r²SCAN, unlike the real metal; the moments lower that metal by about 40 meV per Sc atom) and orthorhombic S₈.", "Our list of phases has no other structure of this formula, so none was compared."], "values": {"formation_energy_eV_per_atom": -2.187, "energy_above_hull_meV_per_atom": 24, "cohesive_energy_eV_per_atom": 5.71, "band_gap_eV": 0.0, "states_at_fermi_level_per_eV_per_atom": 0.51, "unenhanced_sommerfeld_coefficient_mJ_per_K2_per_mol_of_atoms": 1.2, "density_g_per_cm3": 4.37, "volume_Å3_per_atom": 19.84, "magnetic_order": "none", "dimensions_of_bonding": 3, "is_polar": false, "nearest_neighbours_Å": {"Sc–S": 2.65, "Y–S": 2.71}, "neighbours": {"Y1": "6 S at 2.71 Å [YS₆ octahedron]", "Y2": "6 S at 2.71 Å [YS₆ octahedron]", "Y3": "6 S at 2.77 Å [YS₆ octahedron]", "Sc": "6 S at 2.65 Å [ScS₆ octahedron]", "S1": "3 Sc at 2.65 Å and 3 Y at 2.77 Å", "S2": "2 Sc at 2.65 Å and 4 Y (2 at 2.71 and 2 at 2.77 Å)"}, "shortest_distances_of_other_pairs_Å": {"Y–Y": 3.83, "Y–Sc": 3.83, "Sc–Sc": 3.83}, "lowest_mixture_of_other_formulas": [{"formula": "YS", "space_group": "Fm-3m", "share_of_atoms": 0.625, "formation_energy_eV_per_atom": -2.264, "structure_is_from": "the Materials Project"}, {"formula": "ScS", "space_group": "P6_3/mmc", "share_of_atoms": 0.375, "formation_energy_eV_per_atom": -2.123, "structure_is_by_analogy": true}], "energy_above_that_mixture_meV_per_atom": 24}, "structure": {"cell": {"a": 7.66, "c": 18.738}, "sites": [["Y", "3a", 0, 0, 0], ["Y", "3b", 0, 0, 0.5], ["Y", "9d", 0.5, 0, 0.5], ["Sc", "9e", 0.5, 0, 0], ["S", "6c", 0, 0, 0.2554], ["S", "18h", 0.163, 0.837, 0.587]], "relaxed_in": "r²SCAN", "before_relaxation": {"source": "a calculated one from the Alexandria database", "space_group": "R-3m", "cell": {"a": 7.677, "c": 18.82}, "sites": [["Y", "3a", 0, 0, 0], ["Y", "3b", 0, 0, 0.5], ["Y", "9d", 0.5, 0, 0.5], ["Sc", "9e", 0.5, 0, 0], ["S", "6c", 0, 0, 0.2558], ["S", "18h", 0.1627, 0.8373, 0.5872]]}}, "notes_on_the_results": {"notes": ["Through their 6 S, Y1 and Y2 each share edges with 6 Y and 6 Sc, and corners with 6 Y (Y–S–Y 176°). Through its 6 S, Y3 shares edges with 8 Y and 4 Sc, and corners with 6 Sc. Through its 6 S, Sc shares edges with 8 Y and 4 Sc, and corners with 6 Y.", "The relaxed crystal is itself among the listed phases, one from Alexandria.", "No lower state came from starting with parallel or opposed spins."]}, "run_times": {"relaxation_and_ground_state": ["The learned potential PET-MAD, first guess at the structure, which DFT may not use (16 atoms): 12 s on 4 vCPUs (Intel Xeon).", "r²SCAN single point, 3 runs (16 atoms): from 9 s (128 k-points, light settings) to 11 s (5×5×5 k-mesh, light settings) on 4 vCPUs (AMD EPYC), summing to 31 s.", "r²SCAN single point, 9 runs: from 8 s (16 atoms, 5×5×5 k-mesh, spin-polarised, light settings) to 43 s (32 atoms, 64 k-points, spin-polarised, light settings) on 16 vCPUs (AMD EPYC), summing to 2.5 min.", "r²SCAN relaxation (16 atoms, 5×5×5 k-mesh, 4 steps): 9 s on 16 vCPUs (AMD EPYC).", "r²SCAN single point with band energies (16 atoms, 5×5×5 k-mesh, bands at 101 k-points): 12 s on 16 vCPUs (AMD EPYC).", "Together these used 49 vCPU-minutes."]}}